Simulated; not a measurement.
{"material": "amorphous Y₈₁Al₁₉ oxide", "nominal_atomic_percent": {"Al": 7.6, "O": 60.0, "Y": 32.4}, "how_its_cells_were_made": "The learned potential PET-MAD-S 1.6 cooled 6 melts of about 100 atoms (starting temperature 3700 to 4200 K) at 81 to 260 K/ps, with its pressure corrected to DFT's, to 45% of their starting temperature, and then to 300 K in a few ps. VASP, in r²SCAN+rVV10 without spin, then relaxed each glass's atoms and volume at 0 K. Springs kept the hot anions from pairing. So fast a quench leaves more disorder than a real glass has, and the composition may really crystallise or unmix.", "cell": "Number 1 of 6. One cell's values scatter about the glass's.", "atoms_in_the_cell": {"Al": 8, "O": 60, "Y": 32}, "structure": {"method": "A learned potential's quench, last relaxed in r²SCAN+rVV10 by our DFT code.", "cubic_cell_side_angstrom": 11.133, "positions_angstrom": {"Al": [[2.26, 5.94, 6.26], [4.79, 1.45, 7.89], [6.78, 10.99, 8.66], [2.85, 2.74, 2.75], [0.21, 6.89, 0.97], [3.68, 11.03, 5.48], [5.75, 9.11, 11.07], [10.22, 2.52, 9.55]], "O": [[4.49, 9.92, 0.87], [6.66, 5.49, 9.26], [0.05, 1.06, 9.79], [0.83, 5.83, 2.21], [4.83, 3.35, 7.66], [6.79, 5.02, 0.89], [3.24, 7.2, 7.01], [6.78, 10.33, 10.28], [4.62, 8.06, 10.13], [2.35, 10.83, 4.32], [9.54, 5.42, 8.14], [0.39, 3.79, 9.72], [3.32, 4.35, 2.16], [4.84, 6.89, 1.91], [3.69, 7.87, 4.56], [3.38, 1.53, 9.03], [6.95, 10.74, 2.29], [10.03, 2.58, 5.12], [8.06, 10.54, 7.59], [5.14, 10.44, 4.7], [2.24, 2.2, 1.16], [2.58, 8.33, 2.27], [1.61, 2.92, 3.95], [3.49, 4.61, 10.3], [7.42, 2.53, 2.52], [8.07, 11.0, 4.82], [9.35, 8.15, 9.12], [4.41, 2.21, 3.46], [2.7, 10.08, 9.54], [6.47, 1.58, 8.71], [6.96, 7.96, 0.49], [1.46, 6.68, 10.83], [0.61, 8.13, 7.52], [1.31, 2.35, 7.1], [8.92, 2.52, 10.77], [9.3, 10.83, 0.85], [10.84, 3.38, 1.51], [3.51, 5.07, 5.39], [6.97, 2.4, 5.65], [1.23, 6.49, 4.92], [10.85, 0.08, 6.71], [4.1, 1.42, 6.2], [1.74, 10.79, 0.89], [0.07, 8.61, 1.04], [1.38, 5.2, 7.56], [5.36, 1.84, 0.63], [6.98, 5.16, 6.45], [9.9, 6.33, 0.13], [10.9, 0.46, 3.06], [8.89, 8.12, 2.62], [6.39, 7.92, 4.21], [5.99, 4.85, 3.9], [5.3, 10.72, 7.75], [9.27, 2.66, 8.03], [9.92, 5.16, 5.27], [2.81, 10.2, 6.78], [5.99, 7.96, 7.22], [8.7, 8.02, 6.09], [8.91, 5.28, 2.89], [11.03, 9.05, 4.49]], "Y": [[7.03, 3.69, 8.16], [1.78, 8.62, 5.66], [6.85, 9.42, 5.84], [7.84, 6.77, 7.93], [8.81, 1.2, 6.41], [4.81, 3.36, 5.42], [9.04, 10.26, 3.01], [5.2, 6.01, 10.76], [4.7, 8.97, 2.97], [0.01, 6.54, 9.02], [5.54, 3.62, 1.94], [8.94, 4.42, 0.81], [7.97, 4.14, 4.63], [2.9, 6.31, 3.15], [10.73, 3.98, 6.95], [9.92, 7.18, 4.41], [7.4, 1.02, 0.59], [1.5, 0.39, 8.27], [2.49, 8.76, 0.09], [0.71, 1.22, 5.03], [1.69, 4.35, 0.43], [4.05, 8.88, 8.14], [9.05, 8.67, 0.15], [3.55, 0.73, 0.03], [1.11, 9.83, 2.72], [0.01, 1.16, 0.93], [2.73, 3.63, 8.47], [6.39, 0.99, 3.8], [5.23, 6.6, 5.62], [11.02, 4.2, 3.51], [9.96, 9.29, 7.31], [7.06, 6.72, 2.42]]}}, "density": {"method": "The volume that VASP's r²SCAN+rVV10 gave after the learned potential's quench.", "known_error": "It was 4% from the measured density (root mean square) in 45 oxide glasses and dense films.", "g_per_cm3": 4.84}, "thermal_conductivity": {"method": "Calculated by the harmonic theory of Allen and Feldman, in r²SCAN+rVV10 without spin, by our plane-wave PAW DFT code. That relaxed the cell's atoms again at its volume, to 0.003 eV/Å, and found its force constants by perturbation theory, at 500 eV and Γ. They were interpolated to 4×4×4 wavevectors, with the long-ranged forces of the Born charges. A mode's diffusivity sums its couplings to the others by the heat flux, and we gave that sum's delta function a Gaussian's standard deviation of 1.1 meV, which is four spacings of the lower half of the modes. The modes have Bose–Einstein statistics, and the structure is frozen at every temperature. Anharmonicity, the long free paths of sound waves, any electrons' heat and a film's interfaces are left out.", "known_error": "It usually reads low, and it failed its check on films. For about 55 bulk oxide glasses at room temperature, it gave a median 0.8 of the measured value, and 0.65 to 1.1 for eight in ten. About a quarter of those were measured as diffusivities, which we multiplied by our own heat capacities. For 19 oxide and nitride films the median was 0.8 too, but that range was 0.5 to 1.6, and it predicted the changes between one laboratory's films no better than assuming none. In–Zn and In–Ga–Zn oxides read 0.45 to 0.75, and no oxide of Hf or Zr could be checked. Other temperatures are nearly unchecked, and the cold values can be much lower still, as Si₃N₄'s was at 100 K.", "at_300_k_w_per_m_k": 0.89, "along_x_y_and_z_at_300_k_w_per_m_k": [0.85, 0.926, 0.894], "by_temperature_w_per_m_k": {"100 K": 0.47, "150 K": 0.645, "200 K": 0.761, "250 K": 0.838, "300 K": 0.89, "400 K": 0.952, "500 K": 0.984, "600 K": 1.0}}, "dielectric_response": {"method": "Perturbation theory in r²SCAN+rVV10 by our DFT code, on a shifted 2×2×2 mesh, with the ions' part from the harmonic modes at Γ. One soft mode can dominate that part in a cell.", "known_error": "These weren't themselves checked against measurements. In 356 oxide cells both constants were a median 2% above those of a method in VASP, whose static constant erred by about 25% against measured oxides. That one was 1.6 to 1.8 times too high for five of nine films with much La or Zr, and only 0.4 to 0.6 of the four highest measured constants, those of Nb₂O₅, SrTa₂O₆, LaLuO₃ and a bismuth borate.", "electronic_dielectric_constant": 3.73, "static_dielectric_constant": 16.2, "mean_born_charges_e": {"Al": 2.68, "O": -2.32, "Y": 3.67}}, "notes_on_the_results": {"remarks": ["1 of the 6 melts showed Bragg peaks at first, and ended amorphous only when cooled again, faster."]}, "run_times": ["r²SCAN+rVV10 relaxation, perturbation theory with a field and Allen–Feldman sums in our DFT code (100 atoms): 607 s on 16 vCPUs (AMD EPYC)."]}